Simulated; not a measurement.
{"formula": "La6Sb2Se3S", "space_group": "C2/m", "property": "plasma frequency and Fermi velocity", "method": {"name": "r²SCAN+rVV10", "program": "The DFT code and BoltzTraP2 26.3.1", "known_error": "In our tests on 28 metals, its plasma frequencies missed the measured ones by 13% in the median and were mostly too high, most of all in the magnets Fe and FeSn, at 1.7 and 2.6 times the measured."}, "notes": ["BoltzTraP2 interpolated the bands from 10969 irreducible k-points. The sums over the Fermi surface are at 300 K, without spin–orbit coupling. The plasma frequency is Drude's, unscreened. All electrons are taken to have one mean free path λ, which isn't calculated. Correlations that make electrons heavier are left out."], "structure": {"cell": {"a": 19.105, "b": 4.391, "c": 8.777, "beta": 103.26}, "sites": [["La", "4i", 0.1602, 0, 0.5718], ["La", "4i", 0.1633, 0, 0.0908], ["La", "4i", 0.4962, 0, 0.7359], ["Sb", "4i", 0.3345, 0, 0.1676], ["Se", "2a", 0, 0, 0], ["Se", "4i", 0.3297, 0, 0.6636], ["S", "2c", 0, 0, 0.5]], "relaxed_in": "r²SCAN+rVV10", "starting_structure": "a calculated one from the Alexandria database"}, "values": {"plasma_frequency_eV": 2.95, "rms_fermi_velocity_1e5_m_per_s": 4.73, "resistivity_times_mean_free_path_1e-16_ohm_m2": 28.3, "lowest_plasma_frequency_eV": 2.74, "highest_plasma_frequency_eV": 3.07, "resistivity_times_mean_free_path_along_best_axis_1e-16_ohm_m2": 26.8, "resistivity_times_mean_free_path_along_worst_axis_1e-16_ohm_m2": 31.7}, "ground_state": {"method": "r²SCAN+rVV10", "program": "dft", "energy_above_hull_meV_per_atom": 26, "magnetic_order": "none"}, "notes_on_the_results": {"notes": ["The plasma frequency is 3.07 eV along b, 3.01 at 14° from [10−1] and 2.74 at 27° from [101], with a root mean square of 2.95. On their own k-mesh, these sums have 0.44 states per eV and atom at the Fermi level.", "The resistivity times λ is 26.8 × 10⁻¹⁶ Ω m² along b, 26.9 at 7° from [10−1] and 31.7 at 29° from the normal to the ab plane, with a harmonic mean of 28.3."]}, "run_times": {"this_property": ["r²SCAN+rVV10 single point with band energies, 19 runs (12 atoms, 144 k-points): from 21 s (bands at 69 k-points) to 2.5 min (bands at 1,353 k-points) on 16 vCPUs, summing to 23 min.", "BoltzTraP2, band interpolation and Boltzmann transport, 4 runs (12 atoms, 6 bands): from 3 s (69 irreducible k-points) to 8 s (1,171 irreducible k-points) on 4 vCPUs (AMD EPYC), summing to 19 s.", "BoltzTraP2, band interpolation and Boltzmann transport, 2 runs (12 atoms, 6 bands): 37 s (4,057 irreducible k-points) and 6.9 min (10,969 irreducible k-points) on 32 vCPUs.", "Together these used 10 vCPU-hours."]}}